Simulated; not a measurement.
{"formula": "InGaHfF6", "space_group": "C2", "property": "elastic stiffness", "method": {"name": "r²SCAN, from the stresses under small strains with the atoms relaxed, at 0 K", "program": "dft", "known_error": "In our tests of r²SCAN on semiconductors and insulators without moments, the bulk modulus was typically 6% from the measured one (167 crystals), and the shear modulus 4%, mostly too high (57)."}, "notes": ["The values leave out spin–orbit coupling.", "The remaining notes are on the crystal's structure and ground state.", "The gap of a halide in r²SCAN is typically 25 to 35% too narrow, by our tests."], "caution": "Some of these results are doubtful; see the notes after them.", "values": {"bulk_modulus_GPa": null, "shear_modulus_GPa": null, "young_modulus_GPa": null, "poisson_ratio": null, "elastically_stable": null, "elastic_constants_GPa": null, "density_g_per_cm3": 4.45}, "structure": {"cell": {"a": 6.009, "b": 11.808, "c": 5.027, "beta": 87.19}, "sites": [["In", "2a", 0, 0, 0], ["Ga", "2b", 0, 0.348, 0.5], ["Hf", "2b", 0, 0.6941, 0.5], ["F", "4c", 0.1229, 0.5785, 0.2514], ["F", "4c", 0.1261, 0.8201, 0.2625], ["F", "4c", 0.2034, 0.2063, 0.3262]], "relaxed_in": "r²SCAN", "starting_structure": "a calculated one from the Alexandria database"}, "ground_state": {"method": "r²SCAN", "program": "dft", "energy_above_hull_meV_per_atom": 167, "magnetic_order": "none"}, "notes_on_the_results": {"notes": ["A strain of about 1% moves atoms by up to 1.08 Å, and that cell ends about 25 meV per atom below the relaxed crystal. So the crystal is unstable, or only a small barrier keeps it from a lower structure, and there are no reliable elastic constants. Atoms of the site F3, counting that element's sites in the structure's order, move furthest, one of them roughly along [1−10], under the strain ε₂ = −1%, ε₄ = +1.5% (x along a and y in the plane of a and b).", "A linear fit to the stresses all the same gives, in GPa, C₁₁ = 21.8, C₁₂ = 15.0, C₁₃ = 5.6, C₂₂ = 4.4, C₂₃ = 5.9, C₃₃ = 12.8, C₄₄ = −9.5, C₅₅ = 5.7, C₆₆ = 8.4, C₁₅ = −3.8, C₂₅ = −2.9, C₃₅ = −1.6, C₄₆ = −3.6 (atoms relaxed under strains of about 1%, x along a and y in the plane of a and b). By those the crystal would be mechanically unstable, but such a fit can't show that it is. These numbers may be far off, and don't count as results.", "That fit includes the lower structure's stress, so its numbers aren't this crystal's.", "The remaining notes are on the crystal's structure and ground state.", "The crystal's relaxation moved far from the starting structure."]}, "run_times": {"this_property": ["r²SCAN relaxation in a fixed cell for the elastic constants, 8 runs (9 atoms, 120 k-points): from 10 s (6 steps) to 41 s (11 steps) on 16 vCPUs, summing to 3.6 min."]}}